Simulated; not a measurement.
{"formula": "OsOF5", "space_group": "Pna2_1", "property": "orbital make-up of the electronic states", "method": {"name": "r²SCAN+rVV10, with Löwdin's projections of the states", "program": "our DFT code", "known_error": "In our tests on 61 crystals, our DFT code and VASP agreed within 0.05 eV on a centre and 1 point on a share nine times in ten, but another choice of orbitals often changes a share by 10 to 60% of itself, and typically moves a centre by 0.1 eV, or by 0.3 for an early metal's d and 0.7 for a metal's p."}, "notes": ["Our DFT code projects the states on free atoms' orbitals, made orthogonal by Löwdin's method, and our own script averages over energy, so counts and shares are approximate.", "A shell's centre is the mean energy of the middle 80% of its filled states, over all its element's atoms, and its marks are the means around their 10% and 90% points. Its count includes its share of the bonds, so a formally empty shell has one too.", "What a shell has below the lowest energy that is counted, as in the 2s bands of N, O and F, is left out, so its count can be short.", "Energies are from the valence-band top, and states are counted down to −12 eV. A shell may have gaps between its marks, so its centre is a mean and needn't be a level. Weight in a distant band can pull a mark far out, and the centre too.", "The shares of the highest filled and the lowest empty state are means over any states that are degenerate with them. Those within 0.3 eV can differ, since a flatter band nearby can outweigh that state.", "The rest of the states lies in shells that aren't named, such as most elements' outer s, or in no orbital, as between the atoms. Most metals' empty p shells aren't projected on, so their neighbours' counts and shares take in part of that weight.", "These states are calculated without spin–orbit coupling, which would split Os 5d.", "The remaining notes are on the crystal's structure and ground state.", "Without a U, the gap in r²SCAN+rVV10 of a compound with moments on an open d shell can be several times too narrow.", "With spin–orbit coupling a gap in r²SCAN+rVV10 is usually too narrow, so it needn't be nearer the real one than the gap without.", "The magnetic orders were compared without spin–orbit coupling, which is strong on Os, and can change which is lowest.", "r²SCAN+rVV10 can choose the wrong magnetic order, or give one to a crystal that really has none."], "caution": "The crystal's structure or ground state is in some doubt; see the notes after the results.", "values": {"filled_shells": {"Os 5d": {"electrons_per_atom": 4.6, "centre_eV": -6.44, "lower_mark_eV": -7.2, "upper_mark_eV": -2.1}, "O 2p": {"electrons_per_atom": 4.2, "centre_eV": -4.16, "lower_mark_eV": -6.9, "upper_mark_eV": -2.5}, "F 2p": {"electrons_per_atom": 5.4, "centre_eV": -3.65, "lower_mark_eV": -6.6, "upper_mark_eV": -2.2}}, "shares_within_0.3_eV_of_the_valence_band_top_percent": {"F 2p": 50, "Os 5d": 48, "the rest": 2}, "shares_within_0.3_eV_of_the_conduction_band_bottom_percent": {"Os 5d": 50, "F 2p": 27, "O 2p": 21, "the rest": 2}, "shares_of_the_highest_filled_state_percent": {"F 2p": 50, "Os 5d": 48, "the rest": 2}, "shares_of_the_lowest_empty_state_percent": {"Os 5d": 59, "F 2p": 34, "O 2p": 5, "the rest": 2}, "other_spins_edge_below_the_valence_band_top_eV": 2.03, "other_spins_edge_above_the_conduction_band_bottom_eV": 0.05, "top_and_bottom_have_opposite_spins": true}, "structure": {"cell": {"a": 9.044, "b": 4.834, "c": 8.332}, "sites": [["Os", "4a", 0.1305, 0.0751, 0], ["O", "4a", 0.2357, 0.9343, 0.1418], ["F", "4a", -0.0001, 0.7818, 0.9858], ["F", "4a", 0.0022, 0.2524, 0.139], ["F", "4a", 0.013, 0.2317, 0.838], ["F", "4a", 0.2377, 0.4009, 0.9847], ["F", "4a", 0.2385, 0.9317, 0.8303]], "relaxed_in": "r²SCAN+rVV10", "starting_structure": "a measured one from the Crystallography Open Database"}, "ground_state": {"method": "r²SCAN+rVV10", "program": "our DFT code", "energy_above_hull_meV_per_atom": 0, "magnetic_order": "ferromagnetic", "kind_of_order_is_decided_in_this_method": false}, "notes_on_the_results": {"notes": ["The remaining notes are on the crystal's structure and ground state.", "Its volume ends 6% smaller than in the measured structure from which it began. The calculation leaves out thermal and zero-point expansion.", "The magnetic order is undecided, since the lowest states are too close to rank with confidence.", "The gap depends on the order: in r²SCAN+rVV10 and on the same k-points, another state, with opposed spins and no net moment, has a gap that is 0.06 eV wider."]}, "run_times": {"this_property": ["Our DFT code, r²SCAN+rVV10 single point with density of states (28 atoms, 45 k-points, 504-point k-mesh for the density of states, spin-polarised): 2.3 min on 16 vCPUs (AMD EPYC)."]}}